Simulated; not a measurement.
{"formula": "RbClO3", "space_group": "R3m", "property": "the electronic and static permittivities, Born charges and optical vibrations at Γ", "method": {"name": "the dielectric response, starting from the crystal as relaxed in PBEsol", "program": "our DFT code", "run_in": "PBEsol", "as_run": ["Our DFT code calculated the response to a field and the vibrations at Γ by perturbation theory in PBEsol, for the relaxed crystal."], "by_quantity": ["birefringence: PBEsol, of the electrons alone, at long wavelengths; in size", "refractive index: PBEsol, of the electrons alone, at long wavelengths"], "in_general": "Perturbation theory gives the electronic permittivity and, except in most magnets, the Born charges. Where it can't take the ground state's functional, another stands in. Harmonic vibrations give the ions' part. Against measurements, r²SCAN's electronic permittivity was typically 5% off (HSE06's 2%), at worst 31% high or 66% low, and the top frequency 3%. Across 120 crystals, r²SCAN's static permittivity was typically 4% off below 20, and 21% above. Our DFT code gives the electrons' response and force constants. A repeat uses VASP. Our own scripts take slopes where runs give only forces or Berry phases, impose symmetry and sum rules, find the modes, and apply Gonze and Lee's formulas."}, "notes": ["Our DFT code calculated the response to a field and the vibrations at Γ by perturbation theory in PBEsol, for the relaxed crystal."], "values": {"electronic_permittivity": 2.49, "static_permittivity": 6.0, "refractive_index": 1.577, "birefringence": 0.122, "lowest_optical_vibration_at_Γ_in_cm⁻¹": 71, "highest_vibration_at_Γ_without_the_longitudinal_shift_in_cm⁻¹": 927, "highest_vibration_at_Γ_with_the_longitudinal_shift_in_cm⁻¹": 1002}, "structure": {"cell": {"a": 6.005, "c": 8.439}, "sites": [["Rb", "3a", 0, 0, 0], ["Cl", "3a", 0, 0, 0.4739], ["O", "9b", 0.1338, 0.8662, 0.4062]], "relaxed_in": "PBEsol", "starting_structure": "a measured one from the Crystallography Open Database"}, "notes_on_the_results": {"notes": ["Electronic permittivity ε∞, with the ions held: 2.61 in the plane of a and b and 2.24 along c, with a mean of 2.49. Well below the gap and above the vibrations, the mean gives a refractive index of 1.577, and the birefringence is 0.122, with the lower index for a field along c.", "Born charges in e, as means over directions: Rb +1.27, Cl +2.25 (principal values +0.93, +2.91 and +2.91), O −1.17 (principal values −2.12, −0.80 and −0.60). For a shift and a field along c they are +1.16, +0.93 and −0.70.", "Static permittivity, with the ions free and the cell held: 6.09 in the plane of a and b and 5.89 along c, with a mean of 6.02. Of the 3.54 that the ions add to the mean, 1.87 comes from the vibration at 95 cm⁻¹ (kinetic energy 49% Rb, 30% O and 21% Cl), 1.18 from that at 71 cm⁻¹ (49% Rb, 29% O and 21% Cl) and 0.29 from that at 927 cm⁻¹ (61% O and 39% Cl). The polar vibrations' mean frequency, weighted by what each adds and taken over inverse squares, is 89 cm⁻¹.", "Optical vibrations at Γ, without the longitudinal shift, in cm⁻¹: 71*, 95* (×2), 114, 135* (×2), 459* (×2), 586*, 919*, 927* (×2). Those marked * are infrared-active. The lowest one's kinetic energy is 49% Rb, 29% O and 21% Cl, and the highest one's 61% O and 39% Cl. With the field that a long polar wave brings, the highest frequency in any direction is 1002 cm⁻¹."]}, "run_times": {"this_calculation": ["Our DFT code, PBEsol DFPT Γ-point phonons, permittivity and Born charges with their ground state (5 atoms, 108 k-points, 108-point k-mesh for the density and further k-points of its own for the field's response): 11 s on 4 vCPUs (AMD EPYC)."]}}